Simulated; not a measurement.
{"formula": "Y2Ag3SbSe6", "space_group": "C2/m", "property": "refractive index and optical absorption", "method": {"name": "r²SCAN by independent particles, moved to HSE06's gap, without excitons, local fields, phonons or spin–orbit coupling", "program": "dft", "known_error": "In our tests on 54 crystals with direct gaps over 1.2 eV, it missed the refractive index measured below the gap by 3% on average, while Abbe numbers were about a quarter too high, and absorption near the edge was often only half the measured."}, "notes": ["If p, d or f levels of Sb form a band edge, spin–orbit coupling mixes them, which can brighten a weak or forbidden transition, though not one that parity forbids, and can shrink the spread between polarisations.", "The onsets share the error of HSE06's gap. In our tests on 80 compounds of Cu or Ag, HSE06 missed the measured gap by 0.35 eV on average, and was usually too narrow.", "Coordinates of k are in the reciprocal axes of the conventional cell.", "The remaining notes are on the crystal's structure and ground state.", "r²SCAN puts Cu's and Ag's filled d levels too high, so such a compound's gap is typically 0.6 to 1.1 eV too narrow, and can close."], "caution": "Some of these results are doubtful; see the notes after them.", "values": {"refractive_index_at_long_wavelengths": 3.31, "electronic_permittivity": 11.0, "refractive_index_at_589_nm": 4.51, "refractive_index_at_589_nm_by_polarisation": {"at 39° from a": 4.12, "at 50° from c": 4.49, "along b": 4.89}, "birefringence_at_long_wavelengths": 0.217, "birefringence_at_589_nm": 0.767, "abbe_number": null, "onset_of_direct_absorption_at_1_per_μm_eV": 1.87, "onset_above_band_gap_eV": 0.72, "onset_of_direct_absorption_at_10_per_μm_eV": 2.15, "direct_absorption_at_589_nm_per_μm": 6.4, "efficiency_of_an_ideal_solar_cell_0.5_μm_thick_by_direct_absorption_percent": 15.3}, "structure": {"cell": {"a": 17.581, "b": 4.138, "c": 8.072, "beta": 100.73}, "sites": [["Ag", "2a", 0, 0, 0], ["Ag", "4i", 0.3306, 0, 0.6769], ["Y", "4i", 0.333, 0, 0.1722], ["Sb", "2c", 0, 0, 0.5], ["Se", "4i", 0.1659, 0, 0.5803], ["Se", "4i", 0.1667, 0, 0.0757], ["Se", "4i", 0.5, 0, 0.2495]], "relaxed_in": "r²SCAN", "starting_structure": "a calculated one from the Alexandria database"}, "ground_state": {"method": "r²SCAN", "program": "dft", "energy_above_hull_meV_per_atom": 39, "magnetic_order": "none"}, "notes_on_the_results": {"notes": ["Every transition is moved up by 0.35 eV, which makes the least direct gap 1.62 eV, as in HSE06. The band gap in HSE06 is 1.15 eV, and without phonons nothing is absorbed between the two.", "The transition across r²SCAN's least direct gap, at a point near k = (0.82, 0, 0.41), is weak: its Kane energy 2|p|²/m is 0.19 eV, as a mean over polarisations. The first transition at that point whose mean Kane energy is 1 eV or more lies 1.19 eV higher.", "Some polarisation reaches 1 per μm at 1.73 eV, and at 2.06 eV all of them do, a spread of 0.33 eV. The first polarisation lies at 23° from c and the last perpendicular to the bc plane, 66° apart.", "Up to 9 eV, the mean ε₂, smoothed by 0.1 eV, has a peak of 18 at 3.1 eV.", "Light of 589 nm lies above the direct gap, so the index there is the real part of a complex one, which we haven't tested and which can change fast with the wavelength. The mean index rises by 0.4975 from 656 to 486 nm, for an Abbe number of 7.1, which doesn't count, since the crystal absorbs at or near those wavelengths.", "Sunlight (AM1.5G) offers 42.5 mA/cm² above the band gap of 1.15 eV, of which a film 500 nm thick on a mirror, with no reflection at its front, absorbs 19.9 by direct transitions. With only the radiative loss of a perfect absorber with that gap, a film's efficiency would be 15.3%. With so indirect a gap a real film also absorbs with a phonon's help, as silicon does, and could be far more efficient.", "Spin–orbit coupling, which is left out, narrows the least direct gap by 0.06 eV, and may move the onsets by as much."]}, "run_times": {"this_property": ["HSE06 single point with band energies (12 atoms, 64 k-points, bands at 7 k-points): 40 s on 16 vCPUs (AMD EPYC).", "HSE06 single point (12 atoms, 64 k-points): 31 s on 16 vCPUs (AMD EPYC).", "r²SCAN single point with independent-particle optics (12 atoms, 120 k-points, 159 bands, k·p interpolation between the k-points): 1.7 min on 4 vCPUs (AMD EPYC).", "r²SCAN single point with independent-particle optics (12 atoms, 120 k-points, 1 k-point for the optics, 29 empty bands): 39 s on 4 vCPUs (AMD EPYC).", "Together these used 28 vCPU-minutes."]}}